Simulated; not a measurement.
{"formula": "Mn22AlC6", "space_group": "Fm-3m", "property": "magnetic ground state among collinear orders", "method": {"name": "r²SCAN", "program": "dft", "known_error": "On metals of V to Ni other than oxides and halides in our tests, it told rightly whether a magnet has a net moment or is an antiferromagnet in 82 of 96, made strong magnets' net moments 14% too large on average, and gave moments to 13 of 22 that have no magnetic order. Its competing phases and elements may have used any of our builds. Put on one zero, their energies agreed within 0.13 meV per atom in nine of ten, but about one magnetic run in fifty ended in another state."}, "notes": ["The moments are spins alone, and a site's is that within a sphere whose radius is about 0.4 of its atom's shortest bond.", "A label such as Mn1 counts that element's sites, in the structure's order.", "Plain r²SCAN's moments in the antiferromagnetic metals that we tested were about right where the measured ones are large, but 1 to 2 μB too high where those are about 2 μB or less. Plain r²SCAN also gives moments, small or large, to many metals that have no magnetic order.", "r²SCAN's large moments on Mn made several metals' volumes over 5% too large in our tests."], "caution": "Some of these results are doubtful; see the notes after them.", "values": {"magnetic_order": "antiferromagnetic", "kind_of_order_is_decided_in_this_method": true, "net_moment_μB_per_formula_unit": 0.0, "site_moments_μB": {"Mn1": [3.5, -3.5], "Mn2": [2.24, -2.24, 1.16, -1.16], "Mn3": [2.95, -2.95, 2.04, -2.04], "C": [0.08, -0.08]}, "list_of_orders": [{"order": "the ground state's order (spins opposed in all of the Mn3–Mn3 pairs at 2.43 Å, all of the Mn1–Mn2 pairs at 2.47 Å and half of the Mn3–Mn3 pairs at 2.57 Å)", "energy_meV_per_magnetic_atom": -176}, {"order": "spins opposed in all of the Mn3–Mn3 pairs at 2.43 Å, all of the Mn1–Mn2 pairs at 2.47 Å and 1/3 of the Mn3–Mn3 pairs at 2.57 Å", "energy_meV_per_magnetic_atom": -170}, {"order": "spins opposed in all of the Mn3–Mn3 pairs at 2.43 Å, all of the Mn1–Mn2 pairs at 2.47 Å and 2/3 of the Mn3–Mn3 pairs at 2.57 Å", "energy_meV_per_magnetic_atom": -168}, {"order": "parallel spins", "energy_meV_per_magnetic_atom": 0}]}, "structure": {"cell": {"a": 10.709}, "sites": [["Mn", "8c", 0.25, 0.25, 0.25], ["Mn", "32f", 0.3829, 0.3829, 0.3829], ["Mn", "48h", 0, 0.1698, 0.1698], ["Al", "4a", 0, 0, 0], ["C", "24e", 0.2854, 0, 0]], "relaxed_in": "r²SCAN", "starting_structure": "a calculated one from the Alexandria database"}, "ground_state": {"method": "r²SCAN", "program": "dft", "energy_above_hull_meV_per_atom": 88}, "notes_on_the_results": {"notes": ["By their coarse meshes of k-points, the list's energies can be several meV off.", "Spins are opposed in all of the Mn3–Mn3 pairs at 2.43 Å and in all of the Mn1–Mn2 pairs at 2.47 Å.", "This is the lowest state found from 95 collinear starts. The list's distances and energies, per Mn, are from rougher runs with fewer k-points, on one structure close to the final one. With the two compared states relaxed and with the full k-points, this state lies 88 meV per Mn below the state that parallel spins led to. Some spins of a parallel start turned over by themselves, so there is no relaxed parallel state to compare with. The list leaves out further states, from −127 up.", "In its magnetic order, a distortion strains the crystal by up to 1.8% and shifts atoms by up to 0.07 Å, which is averaged out in the structure that is given."]}}